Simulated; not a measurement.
{"formula": "SrMnGaP", "space_group": "P4/nmm", "property": "electric field gradients and quadrupole couplings", "method": {"name": "r²SCAN+rVV10", "program": "dft", "known_error": "In our tests on 74 crystals, none a known magnet or with a U, 83 quadrupole couplings lay typically 10% from the measured ones, but small ones can be far off, and in four salts with nearly degenerate d orbitals Fe's Mössbauer splittings were mostly 1.6 to 3 times too large."}, "notes": ["The gradients are for atoms at rest. Vzz is the tensor's principal value of largest size. A coupling is the size of eQVzz/h, for the isotope's tabulated quadrupole moment Q (Stone, IAEA, INDC(NDS)-0833, 2021).", "The gradients are those of the magnetic state, whose order, uneven filling of the orbitals or slight distortion can give a site a gradient or an asymmetry that the structure's symmetry forbids. Where it makes a site's atoms differ, the largest is given. An NQR line leaves out the hyperfine field of that order, which would split it.", "The remaining notes are on the crystal's structure and ground state.", "r²SCAN+rVV10 can give a metal moments that are too large, or that the real one lacks, and can choose the wrong order."], "caution": "Some of these results are doubtful; see the notes after them.", "structure": {"origin_choice": 2, "cell": {"a": 3.901, "c": 11.581}, "sites": [["Sr", "2c", 0.25, 0.25, 0.2569], ["Mn", "2a", 0.75, 0.25, 0], ["Ga", "2b", 0.75, 0.25, 0.5], ["P", "2c", 0.25, 0.25, 0.8762]], "relaxed_in": "r²SCAN+rVV10", "starting_structure": "a calculated one from the Alexandria database"}, "values": {"sites": {"Sr": {"Vzz_1e21_V_per_m2": -4.88, "asymmetry": 0.0, "isotope": "87Sr", "quadrupole_coupling_size_MHz": 36.0, "highest_NQR_line_MHz": 6.0}, "Mn": {"Vzz_1e21_V_per_m2": 1.63, "asymmetry": 0.0, "isotope": "55Mn", "quadrupole_coupling_size_MHz": 13.0, "highest_NQR_line_MHz": 3.9}, "Ga": {"Vzz_1e21_V_per_m2": -1.85, "asymmetry": 0.0, "Vzz_axis": "along c", "isotope": "69Ga", "quadrupole_coupling_size_MHz": 7.65, "highest_NQR_line_MHz": 3.83}, "P": {"Vzz_1e21_V_per_m2": -0.88, "asymmetry": 0.0}}}, "ground_state": {"method": "r²SCAN+rVV10", "program": "dft", "energy_above_hull_meV_per_atom": 124, "magnetic_order": "antiferromagnetic"}, "notes_on_the_results": {"notes": ["At Ga, a coarser mesh of k-points changes the gradient by 9%.", "By Löwdin's projections, Ga's p orbital along the axis of Vzz holds 0.78 electrons, and the two across it 0.62 each on average. These counts move charge from anions to cations, so they compare only between sites with like neighbours, and to about 0.03 electron. In our tests an imbalance of under 0.2 electron followed the gradient poorly.", "At Sr, Mn and P, a coarser mesh of k-points may change the gradient by up to a quarter, or by 0.04 × 10²¹ V/m² where it is small."]}, "run_times": {"this_property": ["r²SCAN+rVV10 single point with electric field gradients, 2 runs (8 atoms, spin-polarised): 42 s (2,250 k-points) and 58 s (1,024 k-points) on 16 vCPUs.", "r²SCAN+rVV10 single point (8 atoms, 486 k-points, spin-polarised): 28 s on 16 vCPUs (AMD EPYC).", "Together these used 34 vCPU-minutes."]}}